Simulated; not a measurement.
{"fragment": "Ir(CH2CHCH2)3", "formula": "IrC9H15", "covered_by": "H*, 10 in the cell, or 5.5 a nm²", "face": "Ir(211)", "about": "Part of a network of reactions for the thermal atomic layer deposition of Ir on itself. The slab was cut from the crystal at rev-vdW-DF2's lattice (a = 3.859 Å), and is 8.5 Å thick, with its lowest 50% of atoms held. It has (111) terraces three atoms wide, between (100) steps. In rev-vdW-DF2's tests of this slab with Cl, CO and an adatom, a finer k-mesh than the energies' moved an energy of adsorption by up to 0.008 eV (0.4%), a wider cell (where the site was the same) by 0.009 eV (0.5%), and more held layers by 0.02 eV (1.2%), where the percentages are of those energies' mean size.", "method": "Plane-wave PAW DFT in our DFT code. rev-vdW-DF2 made the structures and vibrations, from starts that learned potentials proposed, and r²SCAN+rVV10, optB88-vdW and RPBE are single points on those structures. optB88-vdW is close kin to rev-vdW-DF2, so their agreement shows little. RPBE has no dispersion, so it binds large fragments too weakly, to the slab and to each other. A star marks what is adsorbed. Energies are electronic, with no zero-point energy unless they say so. PET-MAD ran with D3 dispersion. The slab is Ir120, with its lowest 60 atoms held, in a cell of 1.82 nm² by 25 Å, with a dipole correction. Its k-mesh is 2×2 shifted for structures and 2×2 shifted for energies, which are extrapolated from a Gaussian smearing of 0.2 eV. Each energy had a search for lower electronic states. rev-vdW-DF2's also tested for a magnet, and the other methods have spin only where it found one. In a bond or a structure the slab's atoms are marked (s) and the layer's (l), and z is from the slab's highest atom under the layer alone. Atoms count as bonded within 1.22 times the sum of their covalent radii plus 0.1 Å, and hollows of different stacking aren't told apart. Wavenumbers are with the slab held still, so by the reduced mass the stretch of a bond to one of its atoms is too low, by up to about half where that atom is much the lighter. The layer is held still too, so the stretch of a heavy atom's bond to one of its light atoms can be several times too low. The layer's copies are spectators, and whatever the equation names is added to them. Every structure has that same count, which stay whole on the slab but are arranged anew, and its energy is taken against the layer alone, as its own search arranged it, which needn't be the lowest way. What is added can squeeze the spectators into the rest of a small cell, which can cost more than on a wide face at this coverage. Only a metal atom that is added, bare or in a complex, may bond to spectators, and not if one of its ligands is their like. Any other bond to one counts as another species, and so as another step. Whether such a layer would form, or last at a process's temperature, isn't tested here.", "the_layer_alone_in_rev-vdW-DF2": {"copies_by_their_bonds": {"H to 2 Ir": 10}}, "known_errors": ["Against 9 binding energies of H, O and small molecules on Ru, Rh and Ir, derived from measurements, the mean absolute error was 0.33 eV (29% of the mean size) in rev-vdW-DF2, 0.49 (43%) in r²SCAN+rVV10, 0.33 (29%) in optB88-vdW and 0.29 (25%) in RPBE. In rev-vdW-DF2, all of them were too strong. RPBE's error is mostly that of NH₃ and two alkanes, which it binds too weakly or not at all. In rev-vdW-DF2, 7 differences between them of over 0.2 eV (0.61 on average) were 25% off, and 100% had the right sign. So rev-vdW-DF2 missed our pass mark (0.2 eV and 25%, with differences under 50% off and 85% right in sign). Trends between faces are barely tested. No measured case had a halogen, a precursor or a large ligand, or was on Mo or a compound.", "In all 26 whole reactions that were checked against tabulated enthalpies (of metal halides, carbonyls and RuO₄), all four methods put the way from the gaseous precursor to the film too far uphill, by a mean 1.6 to 1.9 eV a molecule (47% to 57% of the mean size). Their spread doesn't show this error, and how it's shared among the steps is unknown.", "That check is of clean faces. Among spectators only two values were checked, water's binding among O on Ru and CO's barrier to burning among O on Rh (with 0.44 of a layer, against the measured 0.5), and the mean absolute error was 0.18 eV (20% of the mean size) in rev-vdW-DF2, 0.33 (37%) in r²SCAN+rVV10, 0.18 (21%) in optB88-vdW and 0.27 (30%) in RPBE. These are too few for a pass.", "A lower arrangement may exist. A fragment that is no step's reactant has seldom had such a start.", "Of 161 random states and tops on covered faces, a search twice as long from another seed found one lower by over 0.1 eV for 29 (18%), by 1.12 eV at most, and only a higher one for 25. It found one for 1 of the 2 that had none.", "In 14 random cases with no spin in the narrower cells, VASP's r²SCAN+rVV10 gave the saddles' heights over their two ends within 0.008 eV of this program's on average (1.0% of their mean size), and 0.04 eV at worst."], "search": "The learned potential PET-MAD relaxed 56 starts, and then 48 changes to the lowest. The starts brought the free molecule down onto the layer or into a hole in it, or took its poses from the clean face, so a lower form may lie behind a barrier. One more had DFT's state on the clean face, held while the spectators settled. Another learned potential relaxed the lowest again. DFT relaxed 5 of the proposed structures.", "reaction": "Ir(CH2CHCH2)3(g) → Ir(CH2CHCH2)3*", "its_energy_eV": {"covered": {"rev-vdW-DF2": -3.62, "r²SCAN+rVV10": -4.45, "optB88-vdW": -3.36, "RPBE": -0.66, "range": "3.79 eV, 125% of their mean size (1.09 eV without RPBE)", "signs": "agree"}, "clean": {"rev-vdW-DF2": -5.52, "r²SCAN+rVV10": -6.32, "optB88-vdW": -5.32, "RPBE": -2.86}}, "rise_from_the_clean_face_eV": {"rev-vdW-DF2": 1.9, "r²SCAN+rVV10": 1.87, "optB88-vdW": 1.97, "RPBE": 2.19, "range": "0.32 eV, 16% of their mean size (0.10 eV without RPBE)", "signs": "agree"}, "in_rev-vdW-DF2": {"bonded": "Ir to 5 Ir; C to 1 Ir (×4); C to 2 Ir; H to 1 Ir", "bonded_on_the_clean_face": "Ir to 5 Ir; C to 1 Ir (×4); C to 2 Ir; H to 1 Ir", "bonds_to_the_slab_Å": {"Ir1–Ir(s)": [2.73, 2.74, 2.78, 2.83, 2.9], "C2–Ir(s)": [2.16], "C5–Ir(s)": [2.22], "C10–Ir(s)": [2.1, 2.48], "H11–Ir(s)": [1.97], "C18–Ir(s)": [2.08], "C21–Ir(s)": [2.22]}, "own_bonds_Å": {"C2–C5": 1.43, "Ir1–C7": 2.23, "C5–C7": 1.5, "C10–H11": 1.15, "Ir1–C13": 2.27, "C10–C13": 1.48, "Ir1–C15": 2.16, "C13–C15": 1.42, "C18–C21": 1.48, "Ir1–C23": 2.13, "C21–C23": 1.49}, "bader_charge_e": -0.16, "bader_charges_e": {"Ir1": 0.33, "C2": -0.11, "C5": -0.07, "C7": -0.11, "C10": -0.19, "C13": -0.05, "C15": -0.08, "C18": -0.13, "C21": -0.09, "C23": -0.07}, "work_function_eV": {"the_layer_alone": 5.71, "with_it": 4.61}, "wavenumbers_cm-1": "71 80 98 114 122 144 161 185 208 231 258 263 330 343 358 378 392 426 456 460 508 511 546 588 596 657 696 754 759 797 833 858 865 912 917 938 948 970 979 987 1025 1027 1085 1094 1114 1130 1145 1154 1161 1183 1197 1279 1289 1336 1373 1381 1382 1386 1432 1462 2429 2858 2904 2921 2943 2947 2953 2963 2993 3003 3010 3023 3046 3087 3102", "to_the_nearest_spectators_Å": ["H11–H(l) 2.11", "C2–H(l) 2.64", "H19–H(l) 2.83"], "structure_Å": "Ir1 0.00 0.00 0.99; C2 4.44 -0.25 2.23; H3 4.61 0.77 2.56; H4 5.14 -0.99 2.62; C5 3.11 -0.65 1.89; H6 2.90 -1.73 2.00; C7 1.92 0.24 2.10; H8 2.21 1.30 2.03; H9 1.60 0.06 3.14; C10 -1.51 -2.66 1.81; H11 -1.23 -3.77 1.87; H12 -2.42 -2.58 2.42; C13 -0.38 -1.83 2.27; H14 0.60 -2.31 2.38; C15 -0.68 -0.62 2.95; H16 -1.74 -0.39 3.09; H17 -0.03 -0.26 3.75; C18 -2.34 3.51 1.87; H19 -1.53 4.25 1.96; H20 -3.17 3.74 2.55; C21 -1.91 2.09 1.88; H22 -2.51 1.48 2.56; C23 -0.44 1.85 1.95; H24 0.12 2.63 1.41; H25 -0.08 1.83 2.99; Ir(s) -0.36 1.40 -1.38; Ir(s) 0.19 -1.27 -1.43; Ir(s) 2.03 0.54 -0.75; Ir(s) -2.55 0.99 0.06; Ir(s) -2.04 -1.71 0.01; Ir(s) 4.37 -0.40 0.08; Ir(s) -1.49 -4.37 0.00; Ir(s) -3.18 3.63 -0.03; H(l) -0.91 -5.71 1.09; H(l) 6.14 -0.03 0.22; H(l) -1.97 6.49 0.28"}, "run_times": ["a search for a fragment's layers with the learned potential PET-MAD (163 atoms): 3,599 s on 16 vCPUs (AMD EPYC).", "anneals by molecular dynamics, and relaxations with a learned potential, and not DFT (130 atoms): 64 s on one shared H100.", "relaxations with a learned potential, and not DFT, 2 runs (130 to 155 atoms): 1 s each on one shared H100.", "rev-vdW-DF2 relaxation of a slab in our DFT code, 9 runs (130 to 155 atoms): 131 to 2,125 s each on 16 vCPUs (AMD EPYC, Intel Xeon).", "rev-vdW-DF2 single point on a slab in our DFT code, with a search for lower electronic states, 7 runs (130 to 155 atoms): 121 to 1,771 s each on 16 vCPUs (AMD EPYC, Intel Xeon).", "a search for a fragment's poses with the learned potential PET-MAD (145 atoms): 1,991 s on 16 vCPUs (Intel Xeon).", "a search for a fragment's poses among spectators with the learned potential PET-MAD (155 atoms): 2,537 s on 16 vCPUs (Intel Xeon).", "a search for spectators' places around a held fragment with the learned potential PET-MAD (155 atoms): 120 s on 16 vCPUs (AMD EPYC).", "r²SCAN+rVV10 single point on a slab in our DFT code, with a search for lower electronic states, 4 runs (130 to 155 atoms): 235 to 941 s each on 16 vCPUs (AMD EPYC, Intel Xeon).", "optB88-vdW single point on a slab in our DFT code, with a search for lower electronic states, 4 runs (130 to 155 atoms): 80 to 171 s each on 16 vCPUs (AMD EPYC, Intel Xeon).", "RPBE single point on a slab in our DFT code, with a search for lower electronic states, 4 runs (130 to 155 atoms): 65 to 109 s each on 16 vCPUs (AMD EPYC).", "rev-vdW-DF2 force constants of an adsorbate by finite differences in our DFT code, 5 runs (155 atoms): 1,121 to 2,621 s each on 16 vCPUs (AMD EPYC, Intel Xeon).", "rev-vdW-DF2 relaxation with a molecule's height held in our DFT code, with the learned potential PET-MAD choosing the steps, 2 runs (155 atoms): 1,451 to 2,542 s each on 16 vCPUs (Intel Xeon)."]}